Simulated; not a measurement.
{"formula": "Sr2AgAu3Ge4", "space_group": "P-4m2", "property": "relaxed structure and formation energy", "method": {"name": "r²SCAN", "program": "our DFT code", "known_error": "On alloys and other crystals with few anions or none in our tests, it missed measured formation enthalpies by 0.05 eV per atom and volumes by 1.5% on average. Its competing phases and elements may have used any of our builds. Put on one zero, their energies agreed within 0.13 meV per atom in nine of ten, but about one magnetic run in fifty ended in another state."}, "notes": ["A learned potential took the relaxation's first steps, and DFT finished it. No distortion of lower symmetry was looked for, except any that an order of spins or orbitals brings, so the crystal may be unstable against one.", "The values with spin–orbit coupling rest on a further run, with no atom moved. All the others leave it out. In our tests on six compounds, our DFT code and VASP differed by 0.01 eV per atom on average in the coupling's effect on the formation energy.", "The hull is built from a list of measured and predicted phases of these elements, in the same method. Most of those were relaxed by a learned potential and then loosely by DFT, which in a few left the potential's cell as it was.", "In our tests the cohesive energies of 22 transition metals missed by 0.4 eV per atom on average, and a compound carries its elements' errors in proportion.", "The states at the Fermi level are averaged over about 0.1 eV.", "A label such as Au1 counts that element's sites, in the structure's order.", "The formation energy is relative to fcc Sr (ferromagnetic in r²SCAN, unlike the real metal; the moments lower that metal by about 8 meV per Sr atom), fcc Ag, fcc Au and diamond Ge.", "Our list of phases has no other structure of this formula, so none was compared."], "values": {"formation_energy_eV_per_atom": -0.47, "energy_above_hull_meV_per_atom": 17, "cohesive_energy_eV_per_atom": 3.69, "band_gap_eV": 0.0, "states_at_fermi_level_per_eV_per_atom": 0.35, "unenhanced_sommerfeld_coefficient_mJ_per_K2_per_mol_of_atoms": 0.84, "density_g_per_cm3": 8.99, "volume_Å3_per_atom": 21.52, "magnetic_order": "none", "formation_energy_with_spin_orbit_eV_per_atom": -0.486, "band_gap_with_spin_orbit_eV": 0.0, "states_at_fermi_level_with_spin_orbit_per_eV_per_atom": 0.35, "dimensions_of_bonding": 3, "is_polar": false, "nearest_neighbours_Å": {"Au–Ge": 2.54, "Ag–Ge": 2.66, "Sr–Ge": 3.39}, "neighbours": {"Sr": "8 Ge (4 at 3.39 and 4 at 3.52 Å), 6 Au (4 at 3.43 and 2 at 3.48 Å) and 2 Ag at 3.48 Å [1 more Ge at 4.09 Å]", "Ag": "4 Ge at 2.66 Å, 4 Au at 3.17 Å and 4 Sr at 3.48 Å", "Au1": "4 Ge at 2.66 Å, 4 Ag at 3.17 Å and 4 Sr at 3.48 Å", "Au2": "5 Ge (1 at 2.54 and 4 at 2.64 Å) and 4 Sr at 3.43 Å", "Ge1 and Ge2": "4 Au at 2.64 Å, 4 Ge at 3.17 Å and 4 Sr at 3.52 Å [distorted cuboctahedron]", "Ge3": "3 Au (1 at 2.54 and 2 at 2.66 Å), 2 Ag at 2.66 Å and 4 Sr at 3.39 Å"}, "lowest_mixture_of_other_formulas": [{"formula": "SrAu2Ge2", "space_group": "I4/mmm", "share_of_atoms": 0.667, "formation_energy_eV_per_atom": -0.514, "structure_is_from": "the Materials Project"}, {"formula": "Sr2AuGe3", "space_group": "Fmmm", "share_of_atoms": 0.2, "formation_energy_eV_per_atom": -0.722, "structure_is_from": "OQMD"}, {"formula": "Ag", "share_of_atoms": 0.1}, {"formula": "Ge", "share_of_atoms": 0.033}], "energy_above_that_mixture_meV_per_atom": 17}, "structure": {"cell": {"a": 4.476, "c": 10.741}, "sites": [["Sr", "2g", 0, 0.5, 0.2475], ["Ag", "1a", 0, 0, 0], ["Au", "1b", 0.5, 0.5, 0], ["Au", "2g", 0, 0.5, 0.6297], ["Ge", "1c", 0.5, 0.5, 0.5], ["Ge", "1d", 0, 0, 0.5], ["Ge", "2g", 0, 0.5, 0.8665]], "relaxed_in": "r²SCAN", "before_relaxation": {"source": "a calculated one from the Alexandria database", "space_group": "P-4m2", "cell": {"a": 4.521, "c": 10.895}, "sites": [["Sr", "2g", 0, 0.5, 0.2457], ["Ag", "1a", 0, 0, 0], ["Au", "1b", 0.5, 0.5, 0], ["Au", "2g", 0, 0.5, 0.6313], ["Ge", "1c", 0.5, 0.5, 0.5], ["Ge", "1d", 0, 0, 0.5], ["Ge", "2g", 0, 0.5, 0.8667]]}}, "notes_on_the_results": {"notes": ["No lower state came from starting with parallel spins."]}, "run_times": {"relaxation_and_ground_state": ["The learned potential PET-MAD, first guess at the structure, which DFT may not use (10 atoms): 12 s on 4 vCPUs (AMD EPYC).", "Our DFT code, r²SCAN single point, 5 runs (10 atoms): from 11 s (144 k-points, light settings) to 23 s (384 k-points) on 4 vCPUs (AMD EPYC), summing to 86 s.", "Our DFT code, r²SCAN relaxation, 2 runs (10 atoms, 4 steps): 11 s (196 k-points) and 15 s (384 k-points) on 16 vCPUs (AMD EPYC).", "Our DFT code, r²SCAN single point with band energies (10 atoms, 200 k-points, bands at 121 k-points): 14 s on 16 vCPUs (AMD EPYC).", "Our DFT code, r²SCAN single point with density of states (10 atoms, 147 k-points, 1,176-point k-mesh for the density of states): 16 s on 16 vCPUs (AMD EPYC).", "Our DFT code, r²SCAN+SOC single point with density of states (10 atoms, 147 k-points, 1,176-point k-mesh for the density of states): 55 s on 16 vCPUs (AMD EPYC).", "Together these used 36 vCPU-minutes."]}}